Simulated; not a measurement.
{"formula": "Ta3CAs", "space_group": "Cmcm", "property": "Bader charges", "method": {"name": "r²SCAN, with Bader's analysis of the density", "program": "our DFT code", "known_error": "In our tests on over 100 crystals, our DFT code's and VASP's mean charges of an element differed by 0.01 e in the median, and by about 0.3 e at most, in perchlorates, where our DFT code's match a calculation with all the electrons."}, "notes": ["Sites are numbered by element in the order of the structure's list, and are given only where an element's atoms differ by 0.05 e or more.", "A Bader charge is not an oxidation state: in a salt it's usually smaller, and in an alloy it also counts how the atoms share the space.", "Our own script averages the atoms' charges, and gives any maximum of the density on a bond between two like atoms of a non-metal or metalloid to those atoms.", "Electrons between the atoms, as in an electride, count as an atom's unless the density has a maximum there.", "The values leave out spin–orbit coupling."], "structure": {"cell": {"a": 3.331, "b": 10.821, "c": 8.136}, "sites": [["Ta", "4c", 0, 0.052, 0.25], ["Ta", "8f", 0, 0.3706, 0.0566], ["C", "4a", 0, 0, 0], ["As", "4c", 0, 0.7395, 0.25]], "relaxed_in": "r²SCAN", "starting_structure": "a calculated one from the Alexandria database"}, "values": {"mean_charges_e": {"Ta": 1.19, "C": -2.06, "As": -1.52}, "charges_of_unlike_sites_e": {"Ta1": 1.3, "Ta2": 1.14}, "mean_basin_volumes_Å3": {"Ta": 14.2, "C": 11.2, "As": 19.6}}, "ground_state": {"method": "r²SCAN", "program": "our DFT code", "energy_above_hull_meV_per_atom": 111, "magnetic_order": "none"}, "run_times": {"this_property": ["Our DFT code, r²SCAN single point with Bader charges (10 atoms, 600 k-points): 74 s on 4 vCPUs (Intel Xeon)."]}}